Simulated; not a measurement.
{"formula": "MnSc2TeO8", "space_group": "Cmmm", "property": "surface energy and band edges", "of": {"face": "(0 2 1)", "termination": "half a plane of O, with half a plane of TeO2 at 0.35 Å, half a plane of O at 0.69 Å and Sc at 1.12 Å beneath it as cut"}, "method": {"name": "r²SCAN+U (U = 1.7 eV on Mn) on a slab, with HSE06 for the band edges that are marked so", "program": "dft", "known_error": "Magnets with a gap are untested, and on ten faces of other crystals ionisation energies were on average 0.8 eV too low in r²SCAN and 0.4 eV off in HSE06, and up to 1.7 and 1.1 too low. No slab in those tests had a U."}, "notes": ["The slab was started in the crystal's magnetic order, and no other was tried at the face.", "The band edges are the crystal's own, and leave out the face's states in the gap.", "The moments are sizes, for each element's outermost atoms, however deep those lie. Each is within a sphere whose radius is about 0.4 of its atom's shortest bond, so a change in that bond at the face changes the value by that alone.", "The cut isn't flat, but goes round some atoms.", "The cut breaks 11.0 Sc–O (2.08 to 2.17 Å), 2.2 Mn–O (1.98 Å) and 2.2 Te–O (1.95 Å) bonds per nm², for the two new faces together.", "With a U, the d or f electrons at a face may have several states, and no other was sought.", "The slab is bare and stoichiometric. A learned potential (PET-OMat) chose its cut and starting positions, from which r²SCAN+U relaxed it, with its middle held. A reconstruction may have been missed.", "The values leave out spin–orbit coupling.", "The remaining notes are on the crystal's structure and ground state.", "In our tests on oxides, the gap in r²SCAN with a U missed measured ones by 0.5 eV on average, and was about as often too wide as too narrow.", "r²SCAN+U can choose the wrong magnetic order, or give one to a crystal that really has none."], "values": {"surface_energy_J_per_m2": 1.26, "ionisation_energy_eV": 6.88, "electron_affinity_eV": 5.75, "ionisation_energy_hse06_eV": 7.67, "electron_affinity_hse06_eV": 5.4, "gap_at_face_eV": 1.03, "filled_surface_states_above_valence_top_eV": 0.1, "tensile_surface_stress_averaged_over_directions_N_per_m": 0.7, "outer_atoms_move_out_from_slab_middle_A": {"O": -0.1}, "moment_within_spheres_of_topmost_atoms_μB": {"Mn": {"least": 2.56, "greatest": 3.19}}, "their_moment_within_spheres_in_the_crystal_μB": {"Mn": 2.64}}, "structure": {"cell": {"a": 6.496, "b": 6.805, "c": 6.109}, "sites": [["Mn", "2a", 0, 0, 0], ["Sc", "4l", 0, 0.5, 0.2407], ["Te", "2d", 0, 0, 0.5], ["O", "4g", 0.2872, 0, 0], ["O", "4h", 0.2918, 0, 0.5], ["O", "8n", 0, 0.1818, 0.2528]], "relaxed_in": "r²SCAN+U (U = 1.7 eV on Mn)", "starting_structure": "a calculated one from the Alexandria database", "slab": {"atoms": 144, "thickness_A": 17.8, "surface_cell": {"a": 7.71, "b": 11.99, "gamma": 100.7}}}, "ground_state": {"method": "r²SCAN+U", "program": "dft", "energy_above_hull_meV_per_atom": 66, "magnetic_order": "antiferromagnetic"}, "notes_on_the_results": {"notes": ["Another cut of this face gives 1.32 J/m²."]}, "run_times": {"this_property": ["The learned potential PET-OMat, first guess at the structure, which DFT may not use (24 atoms): 9 s on 4 vCPUs (AMD EPYC).", "The learned potential PET-OMat, screening and relaxations of candidate slabs, 4 runs: from 86 s (at most 96 atoms, 1 face) to 6.0 min (at most 96 atoms, 10 faces) on 16 vCPUs, summing to 18 min.", "r²SCAN+U relaxation in a fixed cell, 8 runs (spin-polarised, cell with vacuum): from 50 s (72 atoms, 6 k-points, 5 steps) to 11 min (96 atoms, 6 k-points, 7 steps) on 16 vCPUs, summing to 38 min.", "r²SCAN+U single point, 16 runs (spin-polarised): from 12 s (24 atoms, 54 k-points) to 5.9 min (144 atoms, 12 k-points, cell with vacuum) on 16 vCPUs, summing to 25 min.", "r²SCAN+U single point with band energies, 4 runs (spin-polarised, cell with vacuum): from 4.8 min (72 atoms, 18 k-points, bands at 22 k-points) to 14 min (144 atoms, 12 k-points, bands at 17 k-points) on 16 vCPUs, summing to 34 min.", "r²SCAN+U single point with band energies (24 atoms, 30 k-points, bands at 1 k-point, spin-polarised): 36 s on 4 vCPUs (Intel Xeon).", "HSE06 single point with band energies (24 atoms, 30 k-points, bands at 1 k-point, spin-polarised): 25 s on 16 vCPUs (AMD EPYC).", "HSE06 single point, 4 runs (spin-polarised, cell with vacuum): from 4.2 min (48 atoms, 8 k-points) to 13 min (96 atoms, 4 k-points) on 16 vCPUs, summing to 40 min.", "Together these used 42 vCPU-hours.", "These runs were for 4 cuts of its faces together."]}}